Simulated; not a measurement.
{"formula": "Zr6Ga3C2N", "space_group": "C2/m", "property": "orbital make-up of the electronic states", "method": {"name": "r²SCAN, with Löwdin's projections of the states", "program": "our DFT code", "known_error": "In our tests on 61 crystals, our DFT code and VASP agreed within 0.05 eV on a centre and 1 point on a share nine times in ten, but another choice of orbitals often changes a share by 10 to 60% of itself, and typically moves a centre by 0.1 eV, or by 0.3 for an early metal's d and 0.7 for a metal's p."}, "notes": ["Our DFT code projects the states on free atoms' orbitals, made orthogonal by Löwdin's method, and our own script averages over energy, so counts and shares are approximate.", "A shell's centre is the mean energy of the middle 80% of its filled states, over all its element's atoms, and its marks are the means around their 10% and 90% points. Its count includes its share of the bonds, so a formally empty shell has one too.", "What a shell has below the lowest energy that is counted, as in the 2s bands of N, O and F, is left out, so its count can be short.", "Energies are from the Fermi level, and states are counted down to −12 eV, or −17 for Ga 4s. A shell may have gaps between its marks, so its centre is a mean and needn't be a level. Weight in a distant band can pull a mark far out, and the centre too.", "Densities of states are of both spins, and are converged to about 5%, except beside narrow peaks and in dips. Those at the Fermi level are averaged over about 0.1 eV, so beside a steep edge they take in its tail.", "The rest of the states lies in shells that aren't named, such as most elements' outer s, or in no orbital, as between the atoms. Most metals' empty p shells aren't projected on, so their neighbours' counts and shares take in part of that weight."], "structure": {"cell": {"a": 5.743, "b": 9.955, "c": 7.219, "beta": 105.46}, "sites": [["Zr", "4i", 0.2283, 0, 0.6814], ["Zr", "8j", 0.2271, 0.3337, 0.6813], ["Ga", "2a", 0, 0, 0], ["Ga", "4g", 0, 0.3321, 0], ["C", "4h", 0, 0.1667, 0.5], ["N", "2d", 0, 0.5, 0.5]], "relaxed_in": "r²SCAN", "starting_structure": "a calculated one from the Alexandria database"}, "values": {"filled_shells": {"Zr 4d": {"electrons_per_atom": 2.8, "centre_eV": -2.79, "lower_mark_eV": -6.8, "upper_mark_eV": -0.7}, "Ga 4s": {"electrons_per_atom": 1.2, "centre_eV": -6.15, "lower_mark_eV": -8.1, "upper_mark_eV": -3.4}, "Ga 4p": {"electrons_per_atom": 2.2, "centre_eV": -2.22, "lower_mark_eV": -6.2, "upper_mark_eV": -0.7}, "C 2p": {"electrons_per_atom": 3.2, "centre_eV": -3.53, "lower_mark_eV": -4.5, "upper_mark_eV": -2.3}, "N 2p": {"electrons_per_atom": 4.1, "centre_eV": -5.02, "lower_mark_eV": -5.6, "upper_mark_eV": -3.6}}, "states_at_the_fermi_level_per_eV_per_atom": 0.22, "mean_states_per_eV_per_atom_in_ranges_from_the_fermi_level": {"−1.5 to 0 eV": 0.39, "−0.3 to 0 eV": 0.23, "0 to 0.3 eV": 0.29, "0 to 1.5 eV": 0.42}, "shares_at_the_fermi_level_percent": {"Zr 4d": 75, "Ga 4p": 15, "C 2p": 3, "Ga 4s": 1, "N 2p": 1, "the rest": 5}, "states_at_the_fermi_level_per_eV_per_atom_of_its_element": {"Zr 4d": 0.34, "Ga 4s": 0.013, "Ga 4p": 0.13, "C 2p": 0.039, "N 2p": 0.022}}, "ground_state": {"method": "r²SCAN", "program": "our DFT code", "energy_above_hull_meV_per_atom": 71, "magnetic_order": "none"}, "notes_on_the_results": {"notes": ["Within 1.5 eV of the Fermi level the density of states, per eV and atom and averaged over about 0.1 eV, is highest (0.75) at the lower end of that range. Within 1.5 eV of the Fermi level it is lowest (0.22) at −0.05 eV."]}, "run_times": {"this_property": ["Our DFT code, r²SCAN single point with density of states (12 atoms, 320 k-points, 1,960-point k-mesh for the density of states): 61 s on 16 vCPUs (AMD EPYC)."]}}